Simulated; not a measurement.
{"formula": "In4AsP3", "space_group": "P-43m", "property": "a dopant's or impurity's charge states, levels and formation energy", "of": {"defect": "N on P's site"}, "series": ["Guests on P's site in In4AsP3 (P-43m)", "N on P's site in different crystals"], "results": {"r²SCAN+rVV10": {"method": {"name": "r²SCAN+rVV10 supercell at one k-point, searched from several starting structures in PBEsol, corrected for its size, and set against HSE06's band edges, with the energies of the states that are stable or nearly so from a larger supercell of 96 atoms at four k-points", "program": "VASP 6.6.1 for the supercells and the alignment of the band edges, and our DFT code for the host's permittivities, gap in HSE06 and competing phases, with our own scripts for the search, the relaxations and the size correction", "known_error": "As it's run here, against 16 measured levels of s and p elements on a site (12 in Si or Ge), this method was 0.09 eV off on average, or 7% of the gap (34% at worst), where guessing mid-gap is 31% off. That passed our mark. It gave no value for 2 more. The tests of the method as it's run here weren't blind: the calculation, and our rules for which values count, were refined after results on those cases had been seen, though nothing was fitted to them. Formation energies were checked only for 8 interstitial 3d metals in Si, and were 0.43 eV (16%) from measured ones on average, and mostly too low.", "formation_energies": "They are VASP's, all raised by 0.12 eV, which is our DFT code's difference from it on single points at a charge of 0, each with its own elements. That is because VASP's PAW files here are lighter."}, "values": {"host_band_gap_in_HSE06_eV": 1.15, "stable_charges": [0], "transition_levels": [], "formation_energy_with_fermi_level_at_valence_band_top_eV": {"0": 1.67, "-1": 3.64}, "formation_energy_with_fermi_level_in_mid_gap_eV": 1.67, "growth_for_these_energies": {"favours_the_defect": "most", "chemical_potentials_from_elements_at_0_K_eV": {"N": -1.03, "P": -0.7}, "in_equilibrium_with": ["elemental In", "N₂ gas at 1000 K and 1 bar", "solid InP from the Materials Project"]}}, "bader_charges": {"method": "Bader's partition of r²SCAN+rVV10's density in our DFT code, on VASP's structures and spins, in units of e. They are usually much smaller than formal charges.", "by_the_cell's_charge": {"0": {"guest": -1.44, "atom_that_it_replaces": -0.96, "nearest_neighbours": [{"element": "In", "count": 4, "mean_charge": 1.08, "in_the_perfect_crystal": 0.93}]}}}, "second_code": {"method": "Our DFT code repeated the stable states in r²SCAN+rVV10 as single points on VASP's structures and spins, with its own PAW files and its own energies of the elements. It then searched each for a lower electronic state, with the spin free and the atoms held. The structures, the band edges, any change in a larger supercell and any hydrogen-like estimate are taken from the first calculation, so those aren't checked.", "formation_energy_from_the_elements_in_mid_gap": {"VASP_eV": 1.23, "dft_eV": 1.34, "difference_as_percent": 9.4}, "search_by_charge": {"0": "It found no state more than 0.05 eV lower."}}}, "HSE06": {"method": {"name": "HSE06 supercell at one k-point, with the atoms relaxed from where r²SCAN+rVV10 left them after a search in PBEsol, and corrected for its size, with r²SCAN+rVV10's changes of energy in a larger supercell of 96 atoms at four k-points", "program": "Our DFT code, after the semilocal runs in VASP 6.6.1, with our own scripts for the search, the relaxations and the size correction", "known_error": "As it's run here, against 18 measured levels of s and p elements on a site (13 in Si or Ge), this method was 0.08 eV off on average, or 9% of the gap (36% at worst), and mostly too high, where guessing mid-gap is 32% off. That passed our mark. The tests of the method as it's run here weren't blind: the calculation, and our rules for which values count, were refined after results on those cases had been seen, though nothing was fitted to them."}, "values": {"host_band_gap_eV": 1.15, "stable_charges": [0], "transition_levels": []}}, "DD-RSH-CAM": {"method": {"name": "DD-RSH-CAM supercell at one k-point, with the atoms relaxed from where r²SCAN+rVV10 left them after a search in PBEsol, and corrected for its size, with r²SCAN+rVV10's changes of energy in a larger supercell of 96 atoms at four k-points", "program": "Our DFT code, after the semilocal runs in VASP 6.6.1, with our own scripts for the search, the relaxations and the size correction", "known_error": "As it's run here, against 16 measured levels of s and p elements on a site (13 in Si or Ge), this method was 0.10 eV off on average, or 10% of the gap (42% at worst), and mostly too high, where guessing mid-gap is 31% off. That passed our mark. It gave no value for 2 more. The tests of the method as it's run here weren't blind: the calculation, and our rules for which values count, were refined after results on those cases had been seen, though nothing was fitted to them."}, "values": {"host_band_gap_eV": 1.18, "stable_charges": [0], "transition_levels": []}}}, "agreement": "The functionals r²SCAN+rVV10, HSE06 and DD-RSH-CAM agree that this defect stays neutral, with no donor or acceptor level. These results aren't independent: the hybrids start from r²SCAN+rVV10's structures and spins, or from each other's, and try no other charge, and r²SCAN+rVV10 takes HSE06's band edges.", "formation_energy_from_the_elements_in_mid_gap": {"about": "The guest comes from its element at 0 K, and any atom that it replaces returns to its own, so no compound limits their chemical potentials. The Fermi level is in the middle of HSE06's gap, and each method has its own lowest charge there. The elements have r²SCAN's structures and magnetic orders in each method, but for weak moments and moves worth under 0.05 eV, and any change that r²SCAN found in a larger supercell is added in each. Unless it's noted otherwise, the r²SCAN and rev-vdW-DF2 values are VASP's, shifted by our DFT code's difference from it on single points in r²SCAN. The HSE06 value comes from the same code and supercells as its levels, with no dispersion forces. The rev-vdW-DF2 value comes from single points in VASP on r²SCAN's structures and spins, at each charge within 0.5 eV of the lowest in r²SCAN. HSE06's and rev-vdW-DF2's formation energies haven't been checked against measurements.", "r²SCAN+rVV10": {"program": "VASP, shifted towards our DFT code", "charge": 0, "energy_eV": 1.34}, "HSE06": {"program": "our DFT code", "charge": 0, "energy_eV": 1.73, "by_charge_with_fermi_level_at_valence_band_top_eV": {"0": 1.73}}, "rev-vdW-DF2": {"program": "VASP, shifted towards our DFT code", "charge": 0, "energy_eV": 1.06}, "agreement": {"on_the_sign": "they agree", "spread_eV": 0.67, "spread_as_percent_of_the_mean_size": 49}}, "explaining_quantities": {"about": "These are for the first supercell, and the charges that came out stable, except those whose energy is only an estimate. Each functional relaxes from the last one's structure, and stops once it's predicted to gain under 8 meV more (16 in r²SCAN, after its first step), so distances may be a few hundredths of an Å off its own minimum, or still the last one's. One k-point can split bonds that should be equal, by as much as 6% for a soft centre in a narrow gap, and so a splitting of that size doesn't show a real distortion. A guest's move off its site may be false too. Orbitals are Kohn–Sham ones at the supercell's one k-point, which misses the band edges, and count from that functional's own valence-band top with no correction for the cell's charge, so they aren't transition levels. The nearest atoms needn't all be bonded.", "host_band_edges_on_r²SCAN+rVV10's_structure_with_the_mean_potentials_aligned": {"r²SCAN+rVV10": {"valence_band_top_eV": 0.0, "conduction_band_bottom_eV": 0.81}, "HSE06": {"valence_band_top_eV": -0.21, "conduction_band_bottom_eV": 0.93}}, "host_static_permittivity_in_r²SCAN_principal_values": [13.2, 13.2, 13.2], "r²SCAN+rVV10": {"moments_and_shares": "within VASP's atomic spheres", "nearest_atoms_of_the_replaced_atom_Å": {"In": [2.56, 2.56, 2.56, 2.56]}, "by_charge": {"0": {"no_atom_moved_in_this_functional": true, "nearest_atoms_Å": {"In": [2.25, 2.25, 2.25, 2.25]}, "guest_off_its_site_Å": 0.01, "largest_move_of_a_host_atom_Å": 0.31, "the_cell's_moment_μB": 0, "highest_filled_orbital": {"eV": -0.53, "percent_on_the_guest": 0}, "lowest_empty_orbital": {"eV": 1.58, "percent_on_the_guest": 10}}}}, "HSE06": {"moments_and_shares": "Hirshfeld's and Voronoi's, in our DFT code", "nearest_atoms_of_the_replaced_atom_Å": {"In": [2.56, 2.56, 2.56, 2.56]}, "by_charge": {"0": {"no_atom_moved_in_this_functional": true, "nearest_atoms_Å": {"In": [2.25, 2.25, 2.25, 2.25]}, "guest_off_its_site_Å": 0.01, "largest_move_of_a_host_atom_Å": 0.31, "the_cell's_moment_μB": 0, "highest_filled_orbital": {"eV": -0.56, "percent_on_the_guest": 0}, "lowest_empty_orbital": {"eV": 2.01, "percent_on_the_guest": 10}}}}, "DD-RSH-CAM": {"moments_and_shares": "Hirshfeld's and Voronoi's, in our DFT code", "nearest_atoms_of_the_replaced_atom_Å": {"In": [2.56, 2.56, 2.56, 2.56]}, "by_charge": {"0": {"nearest_atoms_Å": {"In": [2.24, 2.24, 2.24, 2.24]}, "guest_off_its_site_Å": 0.0, "largest_move_of_a_host_atom_Å": 0.32, "the_cell's_moment_μB": 0, "highest_filled_orbital": {"eV": -0.55, "percent_on_the_guest": 0}, "lowest_empty_orbital": {"eV": 2.05, "percent_on_the_guest": 10}}}}}, "structure": {"host": {"relaxed_in": "r²SCAN+rVV10", "relaxed_by": "our DFT code", "cell": {"a": 5.934}, "sites": [["In", "4e", 0.2539, 0.2539, 0.2539], ["As", "1a", 0, 0, 0], ["P", "3c", 0, 0.5, 0.5]], "starting_structure": "an ordered model of a disordered alloy, made by putting other elements into a structure from the Materials Project or the Crystallography Open Database and relaxing it with the learned potential PET-OMat"}, "defect_in_r²SCAN+rVV10": {"supercell_vectors_Å": [[-5.934, -5.934, 5.934], [-5.934, 5.934, 5.934], [-5.934, 0.0, -11.868]], "the_16_nearest_atoms_from_the_guest_by_charge_Å": {"0": [["In", 1.33, 1.28, 1.28], ["In", -1.33, 1.28, -1.28], ["In", -1.32, -1.28, 1.29], ["In", 1.33, -1.28, -1.29], ["P", -2.89, -2.9, 0.0], ["As", 0.0, -2.9, 2.9], ["As", 0.01, -2.9, -2.9], ["As", -0.01, 2.89, -2.91], ["P", 2.9, 2.9, -0.01], ["P", -2.9, 2.9, 0.0], ["P", -2.9, 0.0, -2.9], ["As", 0.01, 2.9, 2.91], ["P", 2.91, 0.0, 2.9], ["P", 2.9, -2.91, -0.01], ["P", -2.9, -0.01, 2.92], ["P", 2.91, -0.01, -2.93]]}}}, "notes": {"on all the methods": ["Charges from +2 to −2 were calculated, in a supercell of 48 atoms whose images lie 10.3 Å apart. There, at one mean-value k-point, away from Γ, VASP relaxed 21 defect structures with PBEsol, and then, with r²SCAN+rVV10, the best at each charge that the defect held. A relaxation stops, often at its first step in the second functional, once it is predicted to gain under 4 meV more in the first or 8 meV in the second (16 after its first step), and that gain is counted. One that runs out of steps may have up to 50 meV left. The size correction (after Kumagai and Oba) uses a static permittivity of 13.2. Of the structures in PBEsol, 4 began from random distortions, at a charge of 0. Where PBEsol left other forms near the best there, the lowest few were relaxed in r²SCAN+rVV10 too. Last, two in PBEsol began from the best structure of a nearby charge. That stage found no clearly lower state that is counted.", "An electron that might trap itself beside it wasn't sought.", "Only the nearest neighbours are listed, so longer bonds may be left out.", "Every value leaves out spin–orbit coupling, which in r²SCAN+rVV10 narrows the host's gap by 0.05 eV (6%).", "The host was relaxed with its symmetry kept. On a coarser k-mesh that both codes took, VASP's gap with the supercell's PAW files differs from our DFT code's in HSE06 by −0.004 eV (−0.3%), and in DD-RSH-CAM by −0.033 eV (−2.8%).", "DD-RSH-CAM's share of exact exchange comes from the electronic permittivity in r²SCAN, and wasn't made self-consistent. Fitted to the screening in the random-phase approximation on r²SCAN's bands, its inverse range is 1.20 Å⁻¹.", "The search can still miss a lower structure. In 91 settled defects of a random sample, twelve further random starting structures at each charge that they held lowered the least energy at some Fermi level by over 0.1 eV in 11, in r²SCAN's first supercell. The median of those falls was 0.4 eV (17% of the gap), and the largest 1.9 eV. Counting unstable charges too, 27 of 424 states fell by over 0.1 eV. This record's values include no such further random structures.", "To scale any error here, 0.1 eV is 8.7% of this crystal's gap in HSE06. The tests and other runs of ours that the methods' notes cite mostly used earlier builds of the programs."], "on r²SCAN+rVV10": ["Aligned by the mean electrostatic potential, HSE06's valence-band top lies 0.21 eV below r²SCAN+rVV10's, and its conduction-band bottom 0.12 eV above r²SCAN+rVV10's, whose gap is 0.81 eV with the supercell's settings. Unless it is said below, a deep level stays put while those edges move, so its depth changes by that edge's shift.", "With r²SCAN+rVV10, VASP also relaxed the states that are stable or nearly so in a larger supercell, of 96 atoms whose images lie 14.5 Å apart, and corrected them likewise. That changed their energies by +0.01 eV at 0. In that cell they and the perfect crystal were last relaxed with four k-points in place of one, which by itself changed their energies by up to 0.01 eV. The results include those changes, while the structures are the first cell's. Any other charge takes the change of the nearest one that was repeated. Counting from the valence-band top, the first cell alone gave no level in the gap.", "The defect is neutral at every Fermi level, with no level in the gap.", "At a charge of 0, it has 4 In at 2.25 Å, where P had 4 In at 2.56 Å.", "These energies put the crystal 4 meV per atom above its competing phases of other formulas, which is within the functional's error, so it is taken as level with them, which narrows the chemical potentials' range or fixes them.", "With the Fermi level at the valence-band top, the formation energy is 3.82 eV at a charge of +2, 4.43 eV at +1 and 5.62 eV at −2. By these runs those charges are never stable, and in a larger cell the defect may not keep them.", "N₂ is taken as no richer than at 1000 K and 1 bar, and all else is at 0 K.", "At a charge of −1, where it isn't stable, the last carriers may be the band's own, which only so small a cell holds near the defect.", "The chemical potentials rest on energies at 0 K in r²SCAN+rVV10, by our DFT code, of the elements, the host and any competing phases, each relaxed within its symmetry and searched for lower magnetic states in small cells. Those phases were picked from lists of known and predicted crystals by earlier calculations and learned potentials' estimates, so one may have been missed. Unmeasured cells that seem to be only the host with a little of the guest weren't counted."], "on HSE06": ["Our DFT code then relaxed the perfect cell and five of the defect's structures in HSE06, on the same lattice but without dispersion forces. The perfect cell's atoms hardly moved. The valence-band top and the gap of 1.15 eV are HSE06's by our DFT code for the crystal's own cell, whose atoms were relaxed likewise, but on a k-mesh and with its symmetry kept. That hardly changed the gap.", "At each structure's end our DFT code searched for a lower electronic state, with the net spin free. The atoms were held in that search, so it can miss a state that is lower only once they have moved. For the states that count it found none more than 0.03 eV lower.", "With r²SCAN+rVV10, VASP also relaxed the states that are stable or nearly so in a larger supercell, of 96 atoms whose images lie 14.5 Å apart, and corrected them likewise. That changed their energies by +0.01 eV at 0. In that cell they and the perfect crystal were last relaxed with four k-points in place of one, which by itself changed their energies by up to 0.01 eV. HSE06 wasn't run in that cell, and its energies at those charges are given the same changes. Any other charge takes the change of the nearest one that was repeated.", "The defect is neutral at every Fermi level, with no level found in the gap. No positive state was found to be stable in the gap. No negative state was found to be stable in the gap.", "Counting from the valence-band top, the study from r²SCAN+rVV10's energies, in the same gap, has no level in the gap.", "At a charge of 0, it has 4 In at 2.25 Å, where P had 4 In at 2.56 Å.", "The defect's own relaxation in HSE06 gained 0.01 eV at +2, 0.04 eV at +1, 0.00 eV at 0, 0.01 eV at −1 and 0.01 eV at −2."], "on DD-RSH-CAM": ["Our DFT code then relaxed the perfect cell and five of the defect's structures in DD-RSH-CAM, on the same lattice but without dispersion forces. The perfect cell's atoms hardly moved. The valence-band top and the gap of 1.18 eV are DD-RSH-CAM's by our DFT code for the crystal's own cell, whose atoms were relaxed likewise, but on a k-mesh and with its symmetry kept. That hardly changed the gap. DD-RSH-CAM's share of exact exchange falls from 100% at short range to 10% at long range, which is the inverse of the crystal's electronic permittivity, and is half way between at 0.4 Å.", "At each structure's end our DFT code searched for a lower electronic state, with the net spin free. The atoms were held in that search, so it can miss a state that is lower only once they have moved. For the states that count it found none more than 0.03 eV lower.", "With r²SCAN+rVV10, VASP also relaxed the states that are stable or nearly so in a larger supercell, of 96 atoms whose images lie 14.5 Å apart, and corrected them likewise. That changed their energies by +0.01 eV at 0. In that cell they and the perfect crystal were last relaxed with four k-points in place of one, which by itself changed their energies by up to 0.01 eV. DD-RSH-CAM wasn't run in that cell, and its energies at those charges are given the same changes. Any other charge takes the change of the nearest one that was repeated.", "The defect is neutral at every Fermi level, with no level found in the gap. No positive state was found to be stable in the gap. No negative state was found to be stable in the gap.", "Counting from the valence-band top, the study from r²SCAN+rVV10's energies, in HSE06's gap of 1.1 eV, has no level in the gap.", "At a charge of 0, it has 4 In at 2.24 Å, where P had 4 In at 2.56 Å.", "The defect's own relaxation in DD-RSH-CAM gained 0.01 eV at +2, 0.03 eV at +1, 0.01 eV at 0, 0.01 eV at −1 and 0.01 eV at −2."]}, "run_times": ["HSE06 single point, with a search for lower states, in our DFT code (48 atoms): 657 s on 8 vCPUs (Intel Xeon).", "HSE06 relaxation, with a search for lower states, in our DFT code, 6 runs (48 atoms): 178 to 1,365 s each on 8 vCPUs (AMD EPYC, Intel Xeon).", "HSE06 band edges of the host in our DFT code, 2 runs (8 atoms): 13 to 30 s each on 16 vCPUs (AMD EPYC, Intel Xeon).", "HSE06 relaxation of the host's own cell in our DFT code (8 atoms): 31 s on 8 vCPUs (Intel Xeon).", "DD-RSH-CAM single point, with a search for lower states, in our DFT code (48 atoms): 664 s on 8 vCPUs (AMD EPYC).", "DD-RSH-CAM relaxation, with a search for lower states, in our DFT code, 6 runs (48 atoms): 323 to 1,635 s each on 8 vCPUs (AMD EPYC, Intel Xeon).", "DD-RSH-CAM band edges of the host in our DFT code, 2 runs (8 atoms): 18 to 19 s each on 16 vCPUs (AMD EPYC).", "DD-RSH-CAM relaxation of the host's own cell in our DFT code (8 atoms): 18 s on 8 vCPUs (AMD EPYC).", "HSE06 single point of a reference in our DFT code, 2 runs (2 to 4 atoms): 8 to 54 s each on 8 vCPUs (AMD EPYC, Intel Xeon).", "r²SCAN+rVV10 single point, with a search for lower states, in our DFT code, 2 runs (48 atoms): 78 to 201 s each on 8 vCPUs (Intel Xeon).", "r²SCAN+rVV10 single point of a reference in our DFT code, 2 runs (2 to 4 atoms): 3 to 4 s each on 8 vCPUs (AMD EPYC)."]}